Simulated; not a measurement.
{"formula": "CuVS2", "space_group": "R3m", "property": "spontaneous polarisation and its reversal", "method": {"name": "r²SCAN, with a search for a non-polar structure from which the Berry phase could be followed, at 0 K", "program": "The DFT code, with our own scripts for that search", "known_error": "The error of these figures isn't known, since our tests against measurement counted no such run."}, "notes": ["Of four far references that were found, DFT was given only the two that a learned potential, PET-OMat, chose after relaxing each itself. No value here is the potential's.", "References were sought only in the cell of the crystal's magnetic order. An antipolar order that needs a larger cell wasn't tried, and could lie far lower, even below the crystal.", "The search can miss a real ferroelectric, as in our tests it did NaNO₂, which reverses by turning its groups.", "The remaining notes are on the crystal's structure and ground state.", "r²SCAN can choose the wrong magnetic order, or give one to a crystal that really has none."], "caution": "Some of these results are doubtful; see the notes after them.", "values": {"spontaneous_polarisation_μC_per_cm2": null, "switching_barrier_upper_bound_meV_per_atom": null, "polar_well_depth_upper_bound_meV_per_atom": null, "ideal_switching_field_upper_bound_MV_per_cm": null}, "structure": {"cell": {"a": 3.32, "c": 19.346}, "sites": [["Cu", "3a", 0, 0, 0], ["V", "3a", 0, 0, 0.1469], ["S", "3a", 0, 0, 0.7358], ["S", "3a", 0, 0, 0.887]], "relaxed_in": "r²SCAN", "starting_structure": "a calculated one from the Alexandria database"}, "ground_state": {"method": "r²SCAN", "program": "dft", "energy_above_hull_meV_per_atom": 104, "magnetic_order": "antiferromagnetic"}, "notes_on_the_results": {"notes": ["This run failed a check, so its figures are only in these notes, as calculated, and aren't given as values. The non-polar structure that was found is so distant that, without a firm path to it, it says little of the polar well.", "No polarisation or barrier is given. The reference is a non-polar structure halfway to the reversed crystal, but it came out with no gap, or one under 0.15 eV, which in a magnet may be a failing of the calculation. Each atom is taken straight to a nearby place of its kind in the reversed copy, so routes on which a group turns far, and most on which layers slide, aren't tried.", "Relaxed with its symmetry held, the reference has space group P2/c, and came out 53.7 meV per atom above the crystal.", "With its own axes and origin, it has a = 6.765 Å, b = 3.509 Å, c = 5.943 Å and beta = 98.03°, with Cu at 2a (0, 0, 0), V at 2f (0.5, 0.257, 0.25) and S at 4g (0.2943, 0.2408, 0.5494).", "This reference did relax, but we give no depth for the polar well where a calculation on its route failed or is in doubt.", "The search found only far references, which take a large shear, or a shift of over 1.2 Å for some atom or 0.56 Å as a root mean square. A real crystal may well not switch by so long a route.", "The remaining notes are on the crystal's structure and ground state.", "A non-collinear magnetic order, of which none was calculated, is likely to be lower.", "Without a U, the gap in r²SCAN of a compound with moments on an open d shell can be several times too narrow."]}, "run_times": {"this_property": ["The learned potential PET-OMat, screening of polarisation-switching paths (16 atoms, 4 paths): 28 s on 4 vCPUs (AMD EPYC).", "r²SCAN relaxation, 4 runs (16 atoms, spin-polarised): from 20 s (160 k-points, 2 steps) to 2.0 min (96 k-points, 17 steps) on 16 vCPUs (AMD EPYC), summing to 3.0 min.", "r²SCAN single point, 3 runs (16 atoms, spin-polarised): from 38 s (360 k-points) to 65 s (315 k-points) on 16 vCPUs (AMD EPYC), summing to 2.5 min.", "r²SCAN single point with band energies, 3 runs (16 atoms, 360 k-points, spin-polarised): from 24 s (bands at 15 k-points) to 48 s (bands at 243 k-points) on 16 vCPUs (AMD EPYC), summing to 98 s.", "Together these used 1.9 vCPU-hours."]}}